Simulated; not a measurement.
{"formula": "Rb2ScPuO6", "space_group": "Fm-3m", "property": "effective masses", "method": {"name": "r²SCAN without spin–orbit coupling or phonons, as the bare bands' conductivity masses, averaged over each edge's carriers at 300 K", "program": "The DFT code and BoltzTraP2 26.3.1"}, "notes": ["The distance to the next band is the least at one k-point, among the states within 0.1 eV of the edge.", "The masses are averaged over magnetic domains.", "The moments are held in their order, which a real crystal may have lost at 300 K. Another order, even of nearly the same energy, can halve or double a heavy mass.", "In reality an actinide's 5f bands are much changed by spin–orbit coupling and by correlation, which are left out, so the figures for any edge that is made of them are only a rough guide.", "The remaining notes are on the crystal's structure and ground state.", "A partly filled 5f shell has several states in r²SCAN, and a calculation can end in one that is up to 0.1 eV per atom above the lowest, with another gap and another ranking of the magnetic orders.", "r²SCAN puts the filled 5f levels of plutonium too high and the empty ones too low, so the real gap may be much wider than r²SCAN's, as it was by 1.5 to 2 eV in our tests of three dioxides.", "With spin–orbit coupling a gap in r²SCAN is usually too narrow, so it needn't be nearer the real one than the gap without.", "r²SCAN can choose the wrong magnetic order, or give one to a crystal that really has none."], "caution": "Some of these results are doubtful; see the notes after them.", "structure": {"cell": {"a": 8.331}, "sites": [["Rb", "8c", 0.25, 0.25, 0.25], ["Sc", "4a", 0, 0, 0], ["Pu", "4b", 0.5, 0.5, 0.5], ["O", "24e", 0.2578, 0, 0]], "relaxed_in": "r²SCAN", "starting_structure": "a calculated one from the Alexandria database"}, "values": {"electron_mass_mₑ": 8.6, "electron_density_of_states_mass_mₑ": 17, "effective_density_of_conduction_states_at_300_K_per_cm3": 1.7e+21, "distance_to_the_next_conduction_band_of_its_spin_eV": 0.0, "hole_mass_mₑ": 7.1, "hole_density_of_states_mass_mₑ": 27, "effective_density_of_valence_states_at_300_K_per_cm3": 3.6e+21, "distance_to_the_next_valence_band_of_its_spin_eV": 0.0}, "ground_state": {"method": "r²SCAN", "program": "dft", "energy_above_hull_meV_per_atom": 30, "magnetic_order": "antiferromagnetic"}, "notes_on_the_results": {"notes": ["Two bands of one spin meet at the conduction bottom, to within 5 meV.", "The magnetic cell is twice as large as the crystal's primitive cell. That folds the bands, so the next band can be the same one, brought from another wavevector.", "The remaining notes are on the crystal's structure and ground state.", "The ground state's moments on plutonium are the spins alone, without the orbital moments that spin–orbit coupling brings. The real moments on plutonium, and their order, may be quite different, or they may vanish."], "on_the_method": {"known_error": "We have no test on magnets or on bands as narrow as its electrons' and holes', whose masses depend strongly on the functional, and whose real carriers often hop as small polarons."}}, "run_times": {"this_property": ["r²SCAN single point with band energies, 7 runs (20 atoms, 256 k-points, spin-polarised): from 33 s (bands at 1 k-point) to 2.2 min (bands at 320 k-points) on 16 vCPUs (Intel Xeon), summing to 9.7 min.", "BoltzTraP2, band interpolation and Boltzmann transport (20 atoms, 28 bands, 535 irreducible k-points): 27 s on 4 vCPUs (AMD EPYC).", "Together these used 2.6 vCPU-hours."]}}